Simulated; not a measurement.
{"material": "amorphous B₄₆Si₄₀C₁₄ at 2.492 g/cm³", "nominal_atomic_percent": {"B": 46.0, "C": 14.0, "Si": 40.0}, "how_its_cells_were_made": "Learned potentials (NEPs) cooled 6 melts of about 100 atoms (starting temperature 2900 to 3400 K) at 6.3 to 110 K/ps, at the stated density. Of several coolings of each, the amorphous one of lowest energy was annealed by the learned potential PET-MAD. The amorphous ones were 5 from NEP89 and 1 from the NEP fitted to PBEsol. VASP, in r²SCAN+rVV10 without spin, then relaxed each glass's atoms at 0 K. Springs hindered gas molecules from forming while it was hot. The density is an input. So fast a quench leaves far more dangling bonds than a real film has, and the composition may really crystallise or unmix.", "cell": "Number 1 of 6. One cell's values scatter about the glass's.", "atoms_in_the_cell": {"B": 46, "C": 14, "Si": 40}, "structure": {"method": "A learned potential's quench, last relaxed in r²SCAN+rVV10 by our DFT code.", "cubic_cell_side_angstrom": 10.603, "positions_angstrom": {"B": [[4.69, 6.1, 9.05], [1.65, 9.09, 6.53], [5.8, 9.42, 8.83], [1.39, 4.37, 1.28], [2.26, 4.65, 9.87], [3.42, 0.38, 10.35], [6.7, 3.91, 9.1], [8.13, 8.71, 1.57], [7.59, 7.81, 4.2], [3.19, 0.27, 2.26], [7.36, 9.18, 3.07], [2.97, 6.31, 9.16], [2.15, 1.64, 7.42], [0.7, 8.9, 1.08], [9.9, 4.46, 6.73], [1.44, 0.14, 7.23], [5.31, 5.14, 3.01], [4.31, 1.61, 4.79], [2.71, 9.44, 1.61], [7.34, 8.73, 8.68], [6.21, 5.15, 4.59], [8.4, 6.56, 3.25], [6.59, 6.48, 3.58], [5.53, 5.28, 6.21], [3.87, 5.34, 10.4], [4.27, 0.18, 3.78], [8.92, 8.22, 3.1], [3.41, 3.0, 4.36], [10.59, 5.0, 3.21], [9.14, 1.71, 6.59], [3.74, 3.58, 10.31], [10.31, 2.9, 5.96], [8.89, 9.93, 0.66], [4.78, 9.72, 10.43], [1.12, 9.43, 8.29], [6.01, 8.18, 3.62], [5.51, 1.41, 3.5], [0.39, 1.4, 6.53], [8.64, 3.31, 6.2], [0.03, 8.28, 9.1], [6.21, 8.78, 1.78], [3.04, 8.09, 5.98], [4.91, 0.47, 2.11], [0.58, 4.08, 10.42], [2.45, 3.28, 1.98], [5.11, 4.47, 9.49]], "C": [[9.82, 5.07, 10.23], [3.27, 9.3, 0.13], [3.57, 1.25, 1.1], [3.72, 2.74, 1.1], [0.55, 7.89, 10.54], [1.6, 8.57, 2.31], [10.34, 10.03, 1.46], [5.71, 10.16, 1.09], [0.81, 5.64, 2.02], [2.14, 2.79, 3.45], [8.81, 7.27, 1.74], [10.07, 7.18, 8.12], [5.82, 7.44, 0.94], [9.27, 5.44, 3.85]], "Si": [[7.32, 0.53, 3.76], [4.34, 6.27, 1.57], [2.89, 3.16, 8.46], [0.06, 9.27, 3.21], [0.82, 10.46, 5.15], [10.3, 6.49, 0.8], [1.8, 0.67, 9.23], [4.21, 1.62, 6.81], [10.57, 5.81, 5.32], [10.52, 7.91, 6.44], [2.18, 6.83, 2.53], [5.12, 3.84, 7.53], [7.01, 1.93, 9.34], [1.98, 5.17, 7.76], [7.49, 2.81, 1.4], [7.3, 0.53, 0.68], [9.04, 9.73, 9.25], [0.43, 3.24, 4.05], [4.02, 6.59, 7.05], [4.58, 9.01, 4.85], [8.02, 4.56, 10.59], [8.0, 4.13, 4.48], [10.31, 5.38, 8.45], [7.16, 6.27, 1.49], [7.55, 4.78, 7.34], [9.91, 1.16, 1.29], [0.16, 2.15, 10.0], [9.12, 1.31, 8.53], [7.86, 0.24, 5.98], [5.31, 3.09, 2.25], [8.98, 2.13, 3.17], [2.38, 6.5, 4.82], [2.21, 8.15, 9.67], [5.79, 9.97, 6.83], [8.19, 7.1, 7.87], [8.28, 8.51, 5.94], [4.12, 4.86, 4.69], [2.45, 1.03, 3.98], [5.81, 7.61, 9.68], [5.02, 0.71, 8.93]]}}, "density": {"method": "It's an input.", "g_per_cm3": 2.49}, "pressure": {"method": "The static pressure at that density, in r²SCAN+rVV10 by our DFT code.", "known_error": "It was within 1.5 GPa of VASP's in 19 films. It depends on the quench, and isn't a prediction of a deposited film's stress.", "gpa": -2.2}, "thermal_conductivity": {"method": "Calculated by the harmonic theory of Allen and Feldman, in r²SCAN+rVV10 without spin, by our plane-wave PAW DFT code. That relaxed the cell's atoms again at its volume, to 0.003 eV/Å, and found its force constants by perturbation theory, at 500 eV and the k-point (¼, ¼, ¼). They were interpolated to 4×4×4 wavevectors. The long-ranged forces of the Born charges are left out in this cell, where the filled and empty levels at that k-point, which may be a defect's, lie within 0.5 eV, and the levels there are smeared by 0.05 eV. A mode's diffusivity sums its couplings to the others by the heat flux, and we gave that sum's delta function a Gaussian's standard deviation of 1.5 meV, which is four spacings of the lower half of the modes. The modes have Bose–Einstein statistics, and the structure is frozen at every temperature. Anharmonicity, the long free paths of sound waves, any electrons' heat and a film's interfaces are left out.", "known_error": "It failed its check, and can read far too low. For 17 films of silicon nitride, silicon and carbon at room temperature, it gave a median 0.7 of the measured value, and 0.4 to 1.0 for eight in ten. It told them apart no better than one constant does. Hydrogenated silicon came out at a third of the measured value, and a bulk diamond-like carbon at under a tenth. Three carbon films read 0.8 to 1.5 at room temperature, and 0.4 to 0.9 at 100 K.", "cautions": ["Some of these results are doubtful; see the notes after them."], "at_300_k_w_per_m_k": 0.896, "along_x_y_and_z_at_300_k_w_per_m_k": [0.896, 0.965, 0.828], "by_temperature_w_per_m_k": {"100 K": 0.433, "150 K": 0.626, "200 K": 0.754, "250 K": 0.839, "300 K": 0.896, "400 K": 0.965, "500 K": 1.0, "600 K": 1.02}, "notes_on_the_results": {"cautions": ["In this cell, halving or doubling the Gaussian changes the value at 100 K by 18%."]}}, "run_times": ["r²SCAN+rVV10 relaxation, perturbation theory and Allen–Feldman sums in our DFT code (100 atoms): 606 s on 16 vCPUs (Intel Xeon)."]}